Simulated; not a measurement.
{"formula": "SrIr2Sb2", "space_group": "P4/nmm", "property": "relaxed structure and formation energy", "method": {"name": "r²SCAN", "program": "our DFT code", "known_error": "On compounds other than oxides and halides in our tests, it missed measured formation enthalpies by 0.06 eV per atom and volumes by 1.6% on average. Its competing phases and elements may have used any of our builds. Put on one zero, their energies agreed within 0.13 meV per atom in nine of ten, but about one magnetic run in fifty ended in another state."}, "notes": ["A learned potential took the relaxation's first steps, and DFT finished it. No distortion of lower symmetry was looked for, except any that an order of spins or orbitals brings, so the crystal may be unstable against one.", "The values with spin–orbit coupling rest on a further run, with no atom moved and the spins started along c. All the others leave it out. In our tests on six compounds, our DFT code and VASP differed by 0.01 eV per atom on average in the coupling's effect on the formation energy.", "The hull is built from a list of measured and predicted phases of these elements, in the same method. Most of those were relaxed by a learned potential and then loosely by DFT, which in a few left the potential's cell as it was.", "In our tests the cohesive energies of 22 transition metals missed by 0.4 eV per atom on average, and a compound carries its elements' errors in proportion.", "The states at the Fermi level are averaged over about 0.1 eV.", "A label such as Ir1 counts that element's sites, in the structure's order.", "The formation energy is relative to fcc Sr (ferromagnetic in r²SCAN, unlike the real metal; the moments lower that metal by about 8 meV per Sr atom), fcc Ir and rhombohedral Sb."], "caution": "Some of these results are doubtful; see the notes after them.", "structure": {"origin_choice": 2, "cell": {"a": 4.57, "c": 10.599}, "sites": [["Sr", "2c", 0.25, 0.25, 0.2495], ["Ir", "2a", 0.75, 0.25, 0], ["Ir", "2c", 0.25, 0.25, 0.6224], ["Sb", "2b", 0.75, 0.25, 0.5], ["Sb", "2c", 0.25, 0.25, 0.8696]], "relaxed_in": "r²SCAN", "before_relaxation": {"source": "a calculated one, made by putting other elements into a structure from the Materials Project or the Crystallography Open Database and relaxing it with the learned potential PET-OMat", "space_group": "P4/nmm", "origin_choice": 2, "cell": {"a": 4.551, "c": 10.867}, "sites": [["Sr", "2c", 0.25, 0.25, 0.2493], ["Ir", "2a", 0.75, 0.25, 0], ["Ir", "2c", 0.25, 0.25, 0.6242], ["Sb", "2b", 0.75, 0.25, 0.5], ["Sb", "2c", 0.25, 0.25, 0.8666]]}}, "values": {"formation_energy_eV_per_atom": -0.583, "energy_above_hull_meV_per_atom": 24, "cohesive_energy_eV_per_atom": 4.81, "band_gap_eV": 0.0, "states_at_fermi_level_per_eV_per_atom": 0.42, "unenhanced_sommerfeld_coefficient_mJ_per_K2_per_mol_of_atoms": 0.99, "density_g_per_cm3": 10.74, "volume_Å3_per_atom": 22.13, "magnetic_order": "ferromagnetic", "kind_of_order_is_decided_in_this_method": false, "net_moment_μB_per_formula_unit": 0.27, "formation_energy_with_spin_orbit_eV_per_atom": -0.562, "band_gap_with_spin_orbit_eV": 0.0, "states_at_fermi_level_with_spin_orbit_per_eV_per_atom": 0.45, "dimensions_of_bonding": 3, "is_polar": false, "nearest_neighbours_Å": {"Ir–Sb": 2.62, "Sr–Sb": 3.47}, "neighbours": {"Sr": "8 Sb (4 at 3.47 and 4 at 3.50 Å) and 8 Ir at 3.50 Å [1 more Sb at 4.03 Å]", "Ir1": "4 Sb at 2.67 Å, 4 Ir at 3.23 Å and 4 Sr at 3.50 Å", "Ir2": "5 Sb (1 at 2.62 and 4 at 2.63 Å) and 4 Sr at 3.50 Å", "Sb1": "4 Ir at 2.63 Å, 4 Sb at 3.23 Å and 4 Sr at 3.50 Å", "Sb2": "5 Ir (1 at 2.62 and 4 at 2.67 Å) and 4 Sr at 3.47 Å [1 more Sr at 4.03 Å]"}, "lowest_mixture_of_other_formulas": [{"formula": "IrSb2", "space_group": "P2_1/c", "share_of_atoms": 0.36, "formation_energy_eV_per_atom": -0.434, "structure_is_from": "the Materials Project"}, {"formula": "Sr5Sb4", "space_group": "Cmce", "share_of_atoms": 0.36, "formation_energy_eV_per_atom": -1.251, "structure_is_by_analogy": true}, {"formula": "Ir", "share_of_atoms": 0.28}], "energy_above_that_mixture_meV_per_atom": 24}, "notes_on_the_results": {"notes": ["Learned potentials relaxed some other structures of this formula and put them higher, and DFT didn't calculate them. The nearest is in space group P3_221, and is estimated to lie about 120 meV per atom higher.", "The relaxed crystal is itself among the listed phases, one from OQMD.", "The magnetic order is undecided, since the lowest states are too close to rank with confidence. DFT often gives a metal weak moments that the real one lacks, so this one's may not be real."]}, "run_times": {"relaxation_and_ground_state": ["The learned potential PET-MAD, first guess at the structure, which DFT may not use (10 atoms): 11 s on 4 vCPUs (Intel Xeon).", "Our DFT code, r²SCAN single point, 6 runs: from 13 s (10 atoms, 144 k-points, light settings) to 68 s (20 atoms, 72 k-points, spin-polarised, light settings) on 4 vCPUs (Intel Xeon), summing to 4.0 min.", "Our DFT code, r²SCAN single point, 7 runs (spin-polarised): from 10 s (10 atoms, 512 k-points) to 46 s (20 atoms, 72 k-points, light settings) on 16 vCPUs, summing to 2.8 min.", "Our DFT code, r²SCAN relaxation, 4 runs (spin-polarised): from 17 s (10 atoms, 512 k-points, 5 steps) to 75 s (10 atoms, 192 k-points, 9 steps) on 16 vCPUs, summing to 2.8 min.", "Our DFT code, r²SCAN single point with band energies (10 atoms, 512 k-points, bands at 121 k-points, spin-polarised): 48 s on 16 vCPUs (Intel Xeon).", "Our DFT code, r²SCAN single point with density of states (10 atoms, 147 k-points, 1,176-point k-mesh for the density of states, spin-polarised): 18 s on 16 vCPUs (Intel Xeon).", "Our DFT code, r²SCAN+SOC single point with density of states (10 atoms, 147 k-points, 1,176-point k-mesh for the density of states): 34 s on 16 vCPUs (AMD EPYC).", "Together these used 2.2 vCPU-hours."]}}